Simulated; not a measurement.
{"film": "amorphous In–Ga–Zn oxide (In:Ga:Zn = 5:1:6)", "defect": "one N in place of an O", "series": "N atoms in place of O in amorphous In–Ga–Zn oxide (In:Ga:Zn = 5:1:6), from site to site", "method": "Plane-wave PAW DFT in our DFT code, at the one k-point (¼, ¼, ¼) and at the film's own fixed lattice. r²SCAN found the structures, with the middle of a smooth cutoff at 330 eV in the searches and then at 540 eV. HSE06, DD-PBE0 and HISS are single points at those structures, at 510 eV. DD-PBE0 has 1/ε∞ = 0.256 of exact exchange, by the film's calculated ε∞, and HISS is a double range-separated hybrid. An even number of electrons was relaxed without spin, and then tested for a lower magnetic state in r²SCAN, but not in the hybrids. \"HSE06, relaxed\" is no single point, but has each structure converged again in HSE06. At each charge DFT relaxed starting structures about the site. Where a first round of those gave a form of the wanted sort, with an even number of electrons, a learned potential proposed more. The lowest form of that sort was taken, which needn't be the lowest in the cell. Where hops were searched, it then settled, step by step, into any lower minimum that it reaches with its charge kept, either over less than 0.2 eV or, if that minimum is no hop away, by a way no higher than its lowest hop. The film wasn't annealed about it. At −1 it's the ion N³⁻ at the chosen O's site, or within 2.5 Å of it. At 0 that N has one hole, and at +1 it's bonded to a neighbouring O, wherever the two then lie. A lone N with two holes, or one that is bonded to several O, wasn't searched. A single hole counts as trapped if two atoms have at least 0.45 of its spin in r²SCAN, by Hirshfeld's moments. r²SCAN tends to spread a hole, and to distort the film too little about it. It may find none where a hybrid would, and the hybrids' single points may bind one too weakly. That, or a missed form, would make the correlation energy U too low. A formation energy has the Fermi level at the same method's conduction edge, counts N from ½N₂ and O from ½O₂ at rest, and has Kumagai and Oba's correction for a charge's images. A level (q/q′) is the Fermi level at which those charges' lowest forms tie. Unless they say otherwise, levels are counted from the same method's conduction edge in the perfect cell, with its atoms at rest, so a positive one is in the band. The valence edge is that cell's highest filled level, and a level under it means that the holes would rather be in the band. Two charges' forms may lie at different places, and what is calculated from both then includes the energy of that move. The edges are from a 2×2×2 mesh through Γ. Electrons that spread over more than a quarter of the atoms are the band's, and give no value. Atoms' charges and spins, lengths and harmonic wavenumbers are r²SCAN's, the last with all but the defect's own atoms held. A free energy adds the ideal gases, those atoms' modes and an O₂'s spin states, less the chosen O's three modes for each O of the film that those atoms include or replace, and no other change in the film's vibrations or edges. To see whether the glass itself had relaxed, each of r²SCAN's forms was undone and relaxed, which can miss a gain. A form one hop away wasn't, and may include one. It's the end of a hop that was recorded, and others may end lower. In, Ga and Zn count as bonded to O, F or N within 2.65, 2.35 and 2.5 Å, and to Cl within 0.35 more. Two anions are bonded within 2.1 Å, or 2.3 with Cl. A metal's count of O leaves out an added O₂. Its bond to O is broken or made if it passes that length by 0.15 Å on both sides. Coordinates are in Å from the middle of the defect's anions, or from the O that has most of a lone hole, as are a form's distances to the chosen site and to other forms. The film's change leaves out any atom that is added or taken out, with its bonds.", "film's_making": "The film is modelled by 7 cubic, periodic and stoichiometric cells of 162 atoms, with no surface and no hydrogen of their own. A learned potential cooled each from a melt, at 10 K/ps from 1,900 to 700 K, at no pressure. 1 more of this film's cells was dropped for beginning to crystallise. r²SCAN relaxed the cells to zero pressure, though a cube keeps a shear stress of about 1 GPa, and aged them: it put a vacancy (neutral, and +2) or a proton at each O, or a hydride beside each metal atom, relaxed, undid that and relaxed again, and kept any form that was over 0.04 eV lower with no O–O or metal–metal bond. A wider search can still find lower ones. A sputtered or ALD film isn't made so, and its structure may differ.", "known_errors": "At 30 sites of ten such defects in three compositions, r²SCAN's search was repeated with up to twice the starts and other random shakes. Of their 55 forms, 51 kept their energy within 0.05 eV. The other four differed by 0.3 to 0.5 eV (20 to 35% of r²SCAN's mean gap), two each way, so a search can miss a lower form. In cells four times as large, relaxed again in r²SCAN at the lower cutoff and with no new search, 55 formation energies moved by 0.13 eV, and 39 levels by 0.12 (root mean squares; both about 9% of that gap). Those of charged added O, of two holes and of two trapped electrons moved by up to 0.5. At the same structures, 16 r²SCAN levels differed in VASP by 0.04 eV, and 47 formation energies by 0.08 (root mean squares; 3 and 6% of that gap). From each method's conduction edge, 27 two-electron levels of added O, and of N, F or Cl in an O's place, lay on average 0.60 eV higher in r²SCAN than in the RPA with G₀W₀'s edge, and 0.42 higher in HSE06 (20 and 14% of G₀W₀'s gap). DD-PBE0's and HISS's differed from the RPA's by 2 and 4% of it (root mean squares).", "lab_check": "No energy or level of this defect in an amorphous film was compared with a measurement, so those and their trends with composition are unchecked. In crystals, the enthalpies of making Zn₃N₂, GaN and InN from their metals' oxides and N₂, with O₂ given off, were compared with measured ones, at 298 K and with r²SCAN's harmonic modes. HSE06's were 8% too low (0.39 eV for each N; a root mean square), which misses our bar of 0.2 eV, DD-PBE0's 8%, r²SCAN's 6% and HISS's 3%. HSE06's changes between metals were off by 22% of the measured changes, within our bar of 50%. In crystalline ZnO, the (0/−1) level's depth under the conduction edge was compared with a measured optical threshold. HSE06's was 45% too shallow (0.95 eV), which misses our bar of 0.3 eV, r²SCAN's 72%, DD-PBE0's 30% and HISS's 27%, though a threshold can overstate a level's depth. There HSE06 puts most of the neutral form's hole on N, as is observed. The level's change between oxides is unchecked. HSE06's gap of amorphous InGaZnO₄ is 21% under measured ones, and DD-PBE0's and HISS's are 8 to 9% over.", "cell": {"atoms": "In30 Ga6 Zn36 O90", "side_Å": 12.66, "film's_density_g/cm³": 6.14}, "site": "cell 1, site 137 (InZn3), an O that was chosen at random, apart from its cell's others", "that_O_in_the_perfect_film": {"its_metals_(and_how_many_O_each_has)": "Zn at 1.94 Å (5 O), Zn at 1.97 Å (4 O), Zn at 2.03 Å (5 O), In at 2.10 Å (6 O)", "Bader_charge_e": -1.29, "electron's_potential_energy_over_the_mean_at_O_eV": 0.37, "atoms_within_3.5_Å_of_it_xyz": "O 0.00 0.00 0.00; Zn 1.28 1.14 0.91; Zn 1.27 -1.50 0.12; Zn -1.57 0.24 1.27; In -0.51 0.81 -1.87; O 2.02 -0.51 1.74; O -2.44 0.83 -0.87; O -0.56 -1.29 -2.43; O -0.31 1.04 2.60; O 0.21 -3.18 0.16; O 2.45 -1.53 -1.46; O 0.38 2.76 -1.70; O 2.85 1.54 -0.47; O -2.73 -1.35 1.30; O 1.10 3.02 1.33"}, "cell's_gap_eV": {"r²SCAN": 1.02, "HSE06": 2.11, "DD-PBE0": 2.85, "HISS": 3.02, "HSE06, relaxed": 2.17}, "calculated_static_permittivity_in_the_correction": 13.6, "charges": [{"charge": "+1", "starting_structures": "33", "it_is": "N bonded to an O", "bonds": ["O–N at 1.541 Å"], "its_anions": [{"atom": "O", "its_metals_(and_how_many_O_each_has)": "Zn at 2.02 Å (4 O), In at 2.18 Å (6 O)", "Bader_charge_e": -0.89}, {"atom": "N", "its_metals_(and_how_many_O_each_has)": "Zn at 1.92 Å (3 O), Zn at 1.93 Å (3 O), Zn at 2.01 Å (3 O)", "Bader_charge_e": -0.87}], "from_the_chosen_site_Å": 1.89, "film's_change": {"furthest_move": "Zn by 0.94 Å", "move_over_0.5_Å": "2 Zn and 2 O", "bonds_broken": "2 In–O, 1 Ga–O and 4 Zn–O", "bonds_made": "1 In–O and 5 Zn–O"}, "atoms_within_3.5_Å_xyz": "O 0.44 0.06 0.63; N -0.44 -0.06 -0.63; Zn 0.09 1.61 -1.44; Zn 0.26 -1.68 -1.40; Zn -2.38 0.14 -0.14; Zn 2.45 0.34 0.63; In 0.39 -1.80 1.78; O -2.08 1.00 1.56; Zn -0.64 0.92 2.77; O 1.27 -2.75 0.09; O -0.22 3.07 -0.14; O 1.88 1.69 -2.15", "its_own_atoms'_wavenumbers_cm⁻¹": [733, 638, 567, 406, 372, 270], "highest_filled_Kohn–Sham_level,_where_it's_over_the_valence_edge_and_lies_at_the_defect,_from_the_conduction_edge_eV": {"r²SCAN": -0.68, "HSE06": -1.7, "DD-PBE0": -2.44, "HISS": -2.58, "HSE06, relaxed": -1.64}, "formation_energy_eV": {"r²SCAN": 5.17, "HSE06": 5.35, "DD-PBE0": 5.69, "HISS": 6.06, "HSE06, relaxed": 5.39}, "of_which_the_images'_correction_in_r²SCAN_eV": 0.11, "to_add_for_a_free_energy_eV": {"against": "1 bar of N₂ and 0.2 bar of O₂"}}, {"charge": "0", "starting_structures": "7, of which 1 shared their charge with a band, or had no bond to hold it", "its_anions": [{"atom": "N", "its_metals_(and_how_many_O_each_has)": "Zn at 1.96 Å (3 O), Zn at 1.98 Å (3 O), Zn at 1.99 Å (3 O), In at 2.21 Å (5 O)", "Bader_charge_e": -1.23, "spin": 0.59}], "atoms_with_at_least_0.1_of_the_hole's_spin": [{"atom": "N", "its_metals_(and_how_many_O_each_has)": "Zn at 1.96 Å (3 O), Zn at 1.98 Å (3 O), Zn at 1.99 Å (3 O), In at 2.21 Å (5 O)", "Bader_charge_e": -1.23, "spin": 0.59, "is_the_defect's_own_atom": true}], "from_the_chosen_site_Å": 0.19, "film's_change": {"furthest_move": "Zn by 0.16 Å"}, "atoms_within_3.5_Å_xyz": "N 0.00 0.00 0.00; Zn 1.33 -1.44 -0.02; Zn -1.46 0.28 1.30; Zn 1.39 1.24 0.68; In -0.40 0.96 -1.95; O 2.10 -0.34 1.62; O -0.46 -1.16 -2.49; O -2.39 0.98 -1.11; O -0.23 1.15 2.58; O 0.29 -3.15 0.04; O -2.69 -1.28 1.21; O 2.55 -1.43 -1.56; O 2.95 1.66 -0.60; O 0.48 2.90 -1.82", "formation_energy_eV": {"r²SCAN": 4.79, "HSE06": 4.97, "DD-PBE0": 4.98, "HISS": 5.13, "HSE06, relaxed": 4.95}}, {"charge": "−1", "starting_structures": "25", "it_is": "a nitride ion", "its_anions": [{"atom": "N", "its_metals_(and_how_many_O_each_has)": "Zn at 1.92 Å (3 O), Zn at 1.93 Å (3 O), Zn at 1.96 Å (3 O), In at 2.12 Å (5 O)", "Bader_charge_e": -1.51}], "from_the_chosen_site_Å": 0.19, "film's_change": {"furthest_move": "O by 0.87 Å", "move_over_0.5_Å": "3 O", "bonds_broken": "1 In–O and 2 Zn–O", "bonds_made": "2 Zn–O"}, "atoms_within_3.5_Å_xyz": "N 0.00 0.00 0.00; Zn 1.42 1.15 0.61; Zn 1.15 -1.55 -0.09; Zn -1.42 0.24 1.33; In -0.41 0.84 -1.90; O -0.51 -1.25 -2.62; O 1.99 0.16 2.23; O -2.54 1.04 -1.33; O -0.68 1.15 2.88; O -2.77 -1.24 1.13; O 0.07 -3.25 -0.11; O 2.44 -1.49 -1.64; O 1.07 3.03 1.18; O 0.39 2.86 -1.85; O 2.93 1.70 -0.61", "its_own_atoms'_wavenumbers_cm⁻¹": [595, 575, 514], "highest_filled_Kohn–Sham_level,_where_it's_over_the_valence_edge_and_lies_at_the_defect,_from_the_conduction_edge_eV": {"r²SCAN": -0.19, "HSE06": -1.08, "DD-PBE0": -1.81, "HISS": -1.85, "HSE06, relaxed": -1.14}, "formation_energy_eV": {"r²SCAN": 4.77, "HSE06": 4.54, "DD-PBE0": 4.24, "HISS": 4.32, "HSE06, relaxed": 4.51}, "of_which_the_images'_correction_in_r²SCAN_eV": 0.11, "to_add_for_a_free_energy_eV": {"against": "1 bar of N₂ and 0.2 bar of O₂", "100 °C": -0.06}}], "between_the_charges'_forms_in_r²SCAN_Å": {"+1 and 0": 1.8, "+1 and −1": 1.8, "0 and −1": 0.1}, "levels_from_the_conduction_edge_eV": {"(+1/−1)": {"r²SCAN": -0.2, "HSE06": -0.4, "DD-PBE0": -0.73, "HISS": -0.87, "HSE06, relaxed": -0.44}, "(+1/0)": {"r²SCAN": -0.38, "HSE06": -0.38, "DD-PBE0": -0.71, "HISS": -0.93, "HSE06, relaxed": -0.44}, "(0/−1)": {"r²SCAN": -0.02, "HSE06": -0.43, "DD-PBE0": -0.75, "HISS": -0.82, "HSE06, relaxed": -0.44}}, "those_levels_over_the_valence_edge_eV": {"(+1/−1)": {"r²SCAN": 0.82, "HSE06": 1.7, "DD-PBE0": 2.12, "HISS": 2.15, "HSE06, relaxed": 1.73}, "(+1/0)": {"r²SCAN": 0.64, "HSE06": 1.73, "DD-PBE0": 2.14, "HISS": 2.09, "HSE06, relaxed": 1.73}, "(0/−1)": {"r²SCAN": 1.0, "HSE06": 1.68, "DD-PBE0": 2.11, "HISS": 2.2, "HSE06, relaxed": 1.74}}, "correlation_energy_U,_the_second_electron's_level_less_the_first's_eV": {"r²SCAN": 0.36, "HSE06": -0.05, "DD-PBE0": -0.03, "HISS": 0.11, "HSE06, relaxed": 0.0}, "stablest_of_these_charges_at_the_conduction_edge,_before_any_hop": {"r²SCAN": "−1", "HSE06": "−1", "DD-PBE0": "−1", "HISS": "−1", "HSE06, relaxed": "−1"}, "those_methods_agree_on_it": true, "formation_energy_of_this_site's_bare_vacancy,_before_any_settling_elsewhere,_by_charge_eV": {"+2": {"r²SCAN": 2.5, "HSE06": 2.72, "DD-PBE0": 3.4, "HISS": 3.87, "HSE06, relaxed": 2.8}, "0": {"r²SCAN": 3.58, "HSE06": 3.37, "DD-PBE0": 3.4, "HISS": 3.78, "HSE06, relaxed": 3.36}}, "energy_of_filling_it_from_½N₂,_with_electrons_at_the_conduction_edge_eV": {"from charge 0 to −1": {"r²SCAN": 1.2, "HSE06": 1.17, "DD-PBE0": 0.84, "HISS": 0.53, "HSE06, relaxed": 1.15}, "from charge +2 to −1": {"r²SCAN": 2.27, "HSE06": 1.82, "DD-PBE0": 0.84, "HISS": 0.45, "HSE06, relaxed": 1.71}}, "notes": ["At charge −1, in r²SCAN, the highest filled level lies over the conduction edge or within 0.3 eV of it, so in a larger cell the band may take its electrons."], "note_on_the_runs": "A run of rough relaxations has up to four, with the time of all and the steps of the longest.", "run_times": ["rough r²SCAN relaxations of a search, in our DFT code, 32 runs (162 atoms): 77 to 1,174 s each on 4 vCPUs (AMD EPYC, Intel Xeon).", "relaxations with a learned potential, and not DFT, 2 runs (162 atoms): 5 to 6 s each on one shared H100.", "r²SCAN relaxation and single point, in our DFT code, 3 runs (162 atoms): 179 to 389 s each on 8 vCPUs (AMD EPYC).", "single points in HSE06, DD-PBE0, HISS, with the search for lower states, in our DFT code, 3 runs (162 atoms): 43 to 97 s each on one H100.", "HSE06 relaxation and single point, in our DFT code, 3 runs (162 atoms): 21 to 49 s each on one H100.", "r²SCAN force constants by finite differences, in our DFT code, 3 runs (162 atoms): 251 to 763 s each on 8 vCPUs (AMD EPYC, Intel Xeon).", "the molecule N₂ in each method, with its modes, in our DFT code (2 atoms): 102 s on 8 vCPUs (AMD EPYC).", "the molecule O₂ in each method, in our DFT code (2 atoms): 66 s on one H200.", "rough r²SCAN relaxations of a search, in our DFT code (162 atoms): 39 s on 8 vCPUs (AMD EPYC).", "r²SCAN relaxation and single point, in our DFT code (162 atoms): 11 s on one H100.", "single points in HSE06, DD-PBE0, HISS, with the search for lower states, in our DFT code (162 atoms): 40 s on one H200.", "HSE06 relaxation and single point, in our DFT code (162 atoms): 21 s on one H200.", "single points in r²SCAN, HSE06, DD-PBE0, HISS, with the search for lower states, in our DFT code (162 atoms): 117 s on one H200.", "single points in HSE06, with the search for lower states, in our DFT code (162 atoms): 35 s on one H200."]}